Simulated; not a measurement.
{"formula": "PbMoO4", "space_group": "I4_1/a", "property": "the optical frequencies, with the atoms that move in each", "method": {"name": "lattice dynamics at Γ, starting from the crystal as relaxed in BLYP", "program": "our DFT code", "run_in": "BLYP", "as_run": ["Our DFT code calculated the vibrations at Γ by perturbation theory in BLYP, for the relaxed crystal."], "in_general": "The harmonic frequencies at the zone centre of the primitive cell are calculated in the ground state's own method and magnetic order, for a metal or an insulator. They leave out the longitudinal shift, anharmonicity and the rest of the zone, so they can't show that a crystal is stable. Against 15 or more crystals' measurements, r²SCAN's and HSE06's highest frequency was typically 2 or 3% off, more if soft. Our DFT code gives the force constants, or VASP the forces on displaced atoms, from which our own scripts take them. The scripts impose the crystal's symmetry and the acoustic sum rule, and find the modes."}, "notes": ["Our DFT code calculated the vibrations at Γ by perturbation theory in BLYP, for the relaxed crystal."], "structure": {"origin_choice": 2, "cell": {"a": 5.578, "c": 12.517}, "sites": [["Pb", "4a", 0, 0.25, 0.125], ["Mo", "4b", 0, 0.25, 0.625], ["O", "16f", 0.1324, 0.0158, 0.704]], "relaxed_in": "BLYP", "starting_structure": "a measured one from the Crystallography Open Database"}, "values": {"lowest_optical_vibration_at_Γ_in_cm⁻¹": 39, "highest_vibration_at_Γ_without_the_longitudinal_shift_in_cm⁻¹": 841}, "notes_on_the_results": {"notes": ["Optical vibrations at Γ in cm⁻¹, each with the element that has the largest share of its kinetic energy: 39 (43% Pb), 43 (×2, 92% Pb), 53 (90% Pb), 58 (×2, 37% Pb), 82 (64% Mo), 101 (×2, 49% Mo), 109 (×2, 91% O), 158 (100% O), 172 (×2, 84% O), 208 (100% O), 256 (84% O), 289 (×2, 80% O), 297 (99% O), 299 (100% O), 338 (96% O), 341 (×2, 90% O), 351 (97% O), 359 (100% O), 724 (×2, 76% O), 730 (80% O), 731 (×2, 76% O), 752 (75% O), 837 (100% O), 841 (100% O). In a polar crystal these are the transverse frequencies.", "Each element's frequency in cm⁻¹, if one of its atoms moved in every primitive cell, all in step, with the other atoms held, as a root mean square over sites and directions: Pb 55, Mo 376 and O 454. The root mean square of all the frequencies at Γ, with the three acoustic ones as zero, is 402 cm⁻¹."]}, "run_times": {"this_calculation": ["Our DFT code, BLYP DFPT Γ-point phonons with their ground state (12 atoms, 4×4×4 k-mesh): 33 s on 16 vCPUs (Intel Xeon)."]}}